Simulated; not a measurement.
{"material": "amorphous Y₀.₇Nb₀.₃O₁.₈ on In₂AsP", "family": "amorphous insulators on silicon, germanium and other cubic channels", "design": {"channel": "In2AsP", "host": "Y", "guest": "Nb", "share": 0.3, "nitrogen": 0}, "what": "one cell of amorphous Y₀.₇Nb₀.₃O₁.₈", "formula": "Nb11Y25O65", "method": "Quenched from the melt with the learned potential PET-MAD, which also gave the vibrations, and relaxed with its cell in r²SCAN (our DFT code). The gap with vibrations is from one snapshot, so its difference from the gap at rest is noisy. A gap is at Γ. It passes over one filled level for every 20 anions, and up to as many empty ones that are spread over fewer than ten atoms. The optical permittivity is from r²SCAN in VASP.", "check_against_measurements": {"summary": "This method failed its check, against internal photoemission from one group on 12 channels and photoemission from seven groups on silicon. Between channels, a change in the insulator's conduction edge over the channel's valence edge was 0.68 eV off (root mean square), where 0.5 was allowed and predicting no change gives 0.70. A change of insulator was 0.69 eV off for electrons, against 0.64, and 0.87 for holes, against 0.92. Without silica, both were about twice as far off as predicting no change. Against internal photoemission, the conduction edges of insulators other than silica lay 0.5 eV too low on silicon, on average, and 0.5 eV too high on germanium. Barriers for holes were 0.7 eV too high on average, and Al₂O₃'s and HfO₂'s on silicon 0.9 to 2.3 eV too high. Nine of the alloy channels weren't compared, SiGe among them. The channel's gap, which the barrier for electrons subtracts, is unchecked, as are the density, the permittivity and the bonds.", "properties": {}}, "caveats": ["By our own rule, a cell is partly crystallised if its cations' strongest Bragg peak is over half a perfect crystal's. Glassy ones have 0.15 to 0.4 of it, and some lie between.", "The hybrid's gaps of these glasses can miss those of real films by about 2 eV either way. Silica's is 9.9 eV against a measured 8.9 (Afanas'ev and Stesmans, 2000)."], "quench_ps": 13.8, "partly_crystallised": false, "density_g_cm3": 4.973, "optical_permittivity_zz": 4.171, "gap_ev": {"r2scan": 3.778, "hse06": 4.834, "dielectric_dependent_pbe0": 5.51, "dielectric_dependent_pbe0_with_vibrations": 5.569}, "cations": {"Nb": {"anions_around": 5.818, "median_bond_angstrom": 1.961}, "Y": {"anions_around": 6.6, "median_bond_angstrom": 2.314}}, "largest_force_left_ev_angstrom": 0.036, "structure_from_learned_potential": {"lattice_angstrom": [[11.279, 0.0, 0.0], [0.0, 11.279, 0.0], [0.0, 0.0, 11.279]], "sites_fractional": [["Nb", 0.2195, 0.5766, 0.8857], ["Nb", 0.6692, 0.5096, 0.7574], ["O", 0.4958, 0.9017, 0.975], ["Y", 0.2738, 0.4235, 0.1168], ["Y", 0.9594, 0.436, 0.9851], ["O", 0.4657, 0.3681, 0.373], ["O", 0.9007, 0.2396, 0.9338], ["Y", 0.4778, 0.3379, 0.9014], ["O", 0.0217, 0.8423, 0.9928], ["O", 0.7106, 0.3261, 0.397], ["Nb", 0.2502, 0.6622, 0.6134], ["O", 0.5133, 0.1722, 0.5036], ["O", 0.2877, 0.9492, 0.7296], ["Y", 0.0693, 0.1375, 0.952], ["Y", 0.948, 0.5927, 0.7157], ["Y", 0.5169, 0.7066, 0.9912], ["Y", 0.6198, 0.9898, 0.8615], ["O", 0.505, 0.6848, 0.1714], ["O", 0.7231, 0.0986, 0.6996], ["O", 0.1774, 0.8237, 0.5866], ["Nb", 0.3254, 0.1122, 0.7887], ["O", 0.2765, 0.8843, 0.3992], ["O", 0.2155, 0.3368, 0.2791], ["O", 0.1661, 0.1861, 0.7741], ["O", 0.0588, 0.6507, 0.3238], ["O", 0.0959, 0.5956, 0.565], ["O", 0.9369, 0.2579, 0.6176], ["O", 0.4638, 0.3812, 0.0932], ["Nb", 0.8977, 0.5778, 0.2762], ["O", 0.1566, 0.0773, 0.14], ["Y", 0.066, 0.1213, 0.5705], ["Y", 0.2079, 0.3633, 0.7073], ["O", 0.9742, 0.4417, 0.2017], ["Y", 0.6774, 0.7426, 0.2534], ["Y", 0.6021, 0.3892, 0.2297], ["O", 0.9276, 0.2046, 0.3876], ["O", 0.0417, 0.8983, 0.2866], ["O", 0.9499, 0.9708, 0.5036], ["O", 0.7347, 0.5443, 0.2559], ["Y", 0.8639, 0.0186, 0.3312], ["Y", 0.5666, 0.0586, 0.3162], ["O", 0.1463, 0.1127, 0.3741], ["O", 0.6481, 0.19, 0.1928], ["O", 0.2202, 0.0149, 0.9189], ["Y", 0.116, 0.7202, 0.1443], ["O", 0.002, 0.0236, 0.7484], ["O", 0.5516, 0.7232, 0.3978], ["O", 0.3932, 0.7669, 0.6272], ["O", 0.3766, 0.267, 0.7328], ["O", 0.8424, 0.7139, 0.3829], ["Y", 0.3227, 0.2285, 0.4074], ["O", 0.3005, 0.5412, 0.7173], ["Y", 0.3762, 0.7155, 0.3076], ["Y", 0.0534, 0.2452, 0.2301], ["O", 0.7112, 0.0481, 0.4628], ["O", 0.1067, 0.3027, 0.0465], ["Y", 0.8022, 0.263, 0.7669], ["O", 0.4057, 0.1504, 0.9343], ["O", 0.7086, 0.7508, 0.048], ["Nb", 0.5993, 0.0498, 0.5894], ["O", 0.8994, 0.1272, 0.1504], ["O", 0.3002, 0.4275, 0.9127], ["O", 0.2774, 0.0864, 0.5597], ["O", 0.4869, 0.9446, 0.4934], ["O", 0.3059, 0.6076, 0.4663], ["O", 0.7433, 0.6458, 0.693], ["O", 0.7013, 0.9375, 0.2544], ["Nb", 0.8567, 0.3344, 0.4781], ["Y", 0.5813, 0.7228, 0.5805], ["Y", 0.1608, 0.4947, 0.3928], ["O", 0.145, 0.6885, 0.7794], ["O", 0.6755, 0.1575, 0.9408], ["O", 0.6141, 0.3386, 0.7585], ["O", 0.5706, 0.5434, 0.8863], ["O", 0.5524, 0.5334, 0.6274], ["O", 0.2577, 0.5839, 0.2257], ["O", 0.9041, 0.6427, 0.9018], ["O", 0.3211, 0.6839, 0.9548], ["O", 0.2645, 0.8539, 0.1715], ["O", 0.8202, 0.4522, 0.8235], ["Y", 0.3523, 0.0026, 0.0594], ["Nb", 0.8621, 0.7756, 0.9797], ["Nb", 0.3292, 0.926, 0.5602], ["Y", 0.0113, 0.779, 0.4704], ["O", 0.7642, 0.3663, 0.0826], ["O", 0.1937, 0.3308, 0.5202], ["O", 0.0721, 0.4637, 0.8126], ["O", 0.7989, 0.8933, 0.8738], ["O", 0.378, 0.0698, 0.2556], ["O", 0.4863, 0.0559, 0.7256], ["Y", 0.569, 0.3623, 0.5373], ["Nb", 0.7687, 0.2058, 0.0714], ["O", 0.9419, 0.4654, 0.4275], ["Nb", 0.1862, 0.9809, 0.2757], ["O", 0.953, 0.7767, 0.6618], ["Y", 0.8476, 0.9302, 0.6751], ["Y", 0.1181, 0.8788, 0.8013], ["O", 0.6466, 0.8907, 0.6642], ["O", 0.9138, 0.6833, 0.1419], ["O", 0.1224, 0.5611, 0.0237], ["O", 0.761, 0.4022, 0.6046]]}, "structure_after_r2scan": {"lattice_angstrom": [[11.111, 0.12, 0.011], [0.12, 11.324, 0.181], [0.011, 0.181, 11.375]], "sites_fractional": [["Nb", 0.2128, 0.5728, 0.8849], ["Nb", 0.6606, 0.5119, 0.7552], ["O", 0.4923, 0.8996, 0.9735], ["Y", 0.2758, 0.4238, 0.1182], ["Y", 0.9545, 0.4352, 0.9851], ["O", 0.4625, 0.373, 0.3726], ["O", 0.8986, 0.2387, 0.9335], ["Y", 0.4773, 0.332, 0.9035], ["O", 0.0283, 0.8364, 0.9905], ["O", 0.7101, 0.3287, 0.4011], ["Nb", 0.248, 0.6607, 0.6143], ["O", 0.512, 0.1749, 0.5056], ["O", 0.3012, 0.9458, 0.7367], ["Y", 0.0709, 0.1395, 0.9639], ["Y", 0.9416, 0.592, 0.7127], ["Y", 0.5091, 0.7048, 0.9905], ["Y", 0.6261, 0.9836, 0.8654], ["O", 0.5076, 0.678, 0.1702], ["O", 0.7286, 0.1018, 0.6969], ["O", 0.1746, 0.8246, 0.5929], ["Nb", 0.3236, 0.1114, 0.793], ["O", 0.2749, 0.883, 0.4041], ["O", 0.2151, 0.3371, 0.2806], ["O", 0.1626, 0.1869, 0.7811], ["O", 0.0611, 0.6492, 0.3181], ["O", 0.0967, 0.5928, 0.5633], ["O", 0.9413, 0.2601, 0.6185], ["O", 0.4668, 0.3763, 0.0934], ["Nb", 0.8991, 0.5763, 0.2748], ["O", 0.1608, 0.0794, 0.1413], ["Y", 0.0642, 0.1164, 0.5652], ["Y", 0.2017, 0.3622, 0.7062], ["O", 0.9687, 0.4406, 0.1976], ["Y", 0.6802, 0.7453, 0.2453], ["Y", 0.6029, 0.3905, 0.2304], ["O", 0.929, 0.2059, 0.3918], ["O", 0.0404, 0.9027, 0.2853], ["O", 0.9531, 0.9698, 0.4977], ["O", 0.7344, 0.5448, 0.2531], ["Y", 0.8637, 0.0237, 0.3303], ["Y", 0.5683, 0.0509, 0.3217], ["O", 0.1502, 0.112, 0.3724], ["O", 0.6543, 0.1893, 0.202], ["O", 0.2211, 0.0125, 0.9223], ["Y", 0.1218, 0.7175, 0.1386], ["O", 0.0132, 0.0118, 0.7342], ["O", 0.5525, 0.7448, 0.3904], ["O", 0.394, 0.7626, 0.6289], ["O", 0.3729, 0.2678, 0.7359], ["O", 0.8402, 0.7094, 0.3778], ["Y", 0.3237, 0.227, 0.4111], ["O", 0.2977, 0.5378, 0.7194], ["Y", 0.3777, 0.717, 0.3053], ["Y", 0.0539, 0.2481, 0.2324], ["O", 0.711, 0.0401, 0.4661], ["O", 0.1055, 0.3037, 0.0485], ["Y", 0.8026, 0.2656, 0.7654], ["O", 0.3992, 0.1513, 0.9381], ["O", 0.7045, 0.7586, 0.0385], ["Nb", 0.5992, 0.0536, 0.5964], ["O", 0.9038, 0.13, 0.1498], ["O", 0.3013, 0.4281, 0.917], ["O", 0.2732, 0.0843, 0.5656], ["O", 0.4848, 0.9475, 0.5052], ["O", 0.3075, 0.614, 0.4665], ["O", 0.7355, 0.6484, 0.695], ["O", 0.7061, 0.9389, 0.2501], ["Nb", 0.8591, 0.3371, 0.4795], ["Y", 0.5854, 0.7321, 0.574], ["Y", 0.1701, 0.4957, 0.3936], ["O", 0.1376, 0.6868, 0.7744], ["O", 0.6708, 0.1536, 0.9468], ["O", 0.6109, 0.3412, 0.7563], ["O", 0.5619, 0.5455, 0.8831], ["O", 0.5513, 0.5397, 0.6188], ["O", 0.2635, 0.5822, 0.2241], ["O", 0.903, 0.6426, 0.8985], ["O", 0.3074, 0.6861, 0.9544], ["O", 0.2676, 0.8515, 0.1761], ["O", 0.8156, 0.4526, 0.8214], ["Y", 0.3549, 0.0026, 0.0643], ["Nb", 0.865, 0.7731, 0.9782], ["Nb", 0.326, 0.9223, 0.566], ["Y", 0.0099, 0.7768, 0.4625], ["O", 0.7584, 0.3661, 0.077], ["O", 0.2001, 0.3321, 0.5203], ["O", 0.0708, 0.4647, 0.8164], ["O", 0.8117, 0.8963, 0.8694], ["O", 0.3808, 0.0613, 0.2575], ["O", 0.4932, 0.0662, 0.7344], ["Y", 0.5665, 0.3674, 0.5366], ["Nb", 0.7661, 0.2057, 0.0719], ["O", 0.9472, 0.4647, 0.4236], ["Nb", 0.1888, 0.9794, 0.2785], ["O", 0.9351, 0.7663, 0.6381], ["Y", 0.8517, 0.9296, 0.6683], ["Y", 0.1301, 0.8778, 0.8109], ["O", 0.6457, 0.8928, 0.672], ["O", 0.9116, 0.6869, 0.1394], ["O", 0.1181, 0.5568, 0.0254], ["O", 0.7625, 0.406, 0.603]]}, "run_times": ["r²SCAN and HSE06 on the channel's crystal in our DFT code (8 atoms): 118 s on 16 vCPUs (AMD EPYC).", "melt, quench and vibrations of the glass with PET-MAD, 6 runs (101 atoms): 1,978 to 2,831 s each on 4 vCPUs (AMD EPYC).", "r²SCAN relaxation of the glass in our DFT code, 6 runs (101 atoms): 98 to 548 s each on 16 vCPUs (AMD EPYC, Intel Xeon).", "levels of the glass in our DFT code, once with HSE06 and twice with dielectric-dependent PBE0, 6 runs (101 atoms): 215 to 420 s each on 16 vCPUs (AMD EPYC, Intel Xeon).", "melt and quench of the insulator on the channel with PET-MAD, 10 runs (240 atoms): 745 to 1,573 s each on 16 vCPUs (AMD EPYC, Intel Xeon).", "r²SCAN relaxation of the stack in our DFT code, 10 runs (240 atoms): 264 to 1,631 s each on 16 vCPUs (AMD EPYC, Intel Xeon)."]}